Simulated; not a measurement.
{"formula": "Ba2Cu2FeF12", "space_group": "P-1", "property": "magnetic ground state among collinear orders", "method": {"name": "r²SCAN+U (U = 3 eV on Cu and 2.5 eV on Fe)", "program": "dft", "known_error": "On oxides and halides with a U in our tests, it told rightly whether a magnet has a net moment or is an antiferromagnet in 158 of 184, missed measured ordered moments by 0.3 μB on average, and gave an order to 10 of 11 that really have none. Its competing phases and elements may have used one too. Put on one zero, their energies agreed within 0.13 meV per atom in nine of ten, but about one magnetic run in fifty ended in another state."}, "notes": ["The moments are spins alone, and a site's is that within a sphere whose radius is about 0.4 of its atom's shortest bond.", "A label such as F1 counts that element's sites, in the structure's order.", "In our tests on five chlorides and bromides, the gap in r²SCAN with a U was up to 1.5 eV too narrow. We have tested no fluoride, whose gap may be several eV too narrow.", "Where Cu is beyond divalent, the gap and the moments can be false: r²SCAN with a U gave both to LaCuO₃, whose films are paramagnetic metals (Wang et al., arXiv:2504.07369, 2025)."], "caution": "Some of these results are doubtful; see the notes after them.", "structure": {"cell": {"a": 5.314, "b": 6.878, "c": 7.366, "alpha": 64.56, "beta": 70.17, "gamma": 73.89}, "sites": [["Ba", "2i", 0.2093, 0.2943, 0.2664], ["Cu", "2i", 0.4402, 0.7245, 0.3353], ["Fe", "1a", 0, 0, 0], ["F", "2i", 0.0407, 0.7157, 0.0031], ["F", "2i", 0.0941, 0.8868, 0.266], ["F", "2i", 0.2554, 0.4666, 0.543], ["F", "2i", 0.3266, 0.8449, 0.5392], ["F", "2i", 0.3777, 0.0201, 0.8485], ["F", "2i", 0.4774, 0.3997, 0.8616]], "relaxed_in": "r²SCAN+U (U = 3 eV on Cu and 2.5 eV on Fe)", "starting_structure": "a guess, made by putting other elements into another crystal's structure, and relaxing or resizing it with learned potentials"}, "values": {"magnetic_order": "antiferromagnetic", "kind_of_order_is_decided_in_this_method": false, "net_moment_μB_per_formula_unit": 0.0, "site_moments_μB": {"Cu": [1.0, -1.0], "Fe": [4.03, -4.03], "F1": [0.1, -0.1], "F3": [0.14, -0.14], "F4": [0.09, -0.09], "F6": [0.08, -0.08]}, "list_of_orders": [{"order": "the ground state's order (spins opposed in none of the Cu–Cu pairs at 3.06 Å, all of the Cu–Fe pairs at 3.54 Å, none at 5.57 Å and half of the Cu–Cu pairs at 5.58 Å)", "energy_meV_per_magnetic_atom": -25}, {"order": "Cu opposed to Fe (spins opposed in none of the Cu–Cu pairs at 3.06 Å, all of the Cu–Fe pairs at 3.54 Å, all at 5.57 Å and none of the Cu–Cu pairs at 5.58 Å)", "energy_meV_per_magnetic_atom": -24}, {"order": "spins opposed in none of the Cu–Cu pairs at 3.06 Å, half of the Cu–Fe pairs at 3.54 Å, half at 5.57 Å and half of the Cu–Cu pairs at 5.58 Å", "energy_meV_per_magnetic_atom": -11.8}, {"order": "parallel spins", "energy_meV_per_magnetic_atom": 0}, {"order": "spins opposed in all of the Cu–Cu pairs at 3.06 Å, all of the Cu–Fe pairs at 3.54 Å, none at 5.57 Å and all of the Cu–Cu pairs at 5.58 Å", "energy_meV_per_magnetic_atom": 17.5}]}, "ground_state": {"method": "r²SCAN+U", "program": "dft", "energy_above_hull_meV_per_atom": 0}, "notes_on_the_results": {"notes": ["By their coarse meshes of k-points, the list's energies can be several meV off.", "The magnetic order is undecided, since the lowest states are too close to rank with confidence. One of them has a net moment of 2.0 μB per formula unit, and the values are for another. Spins are parallel out to 3.06 Å, and opposed in all of the Cu–Fe pairs at 3.55 Å and in none of the Cu–Cu pairs at 4.72 Å.", "This is the lowest state found from 13 collinear starts. The list's distances and energies, per Cu or Fe atom, are from rougher runs with fewer k-points, on the structure relaxed from parallel spins. With the two compared states relaxed and with the full k-points, this state lies 27 meV per Cu or Fe atom below parallel spins. The list leaves out further states, from −11.7 up.", "The electrons with a U may settle in several states, and this is the lowest that a search found in this cell."]}}